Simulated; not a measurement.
{"formula": "ZnInAsTe", "space_group": "R3m", "property": "lattice thermal conductivity", "of": {"temperature_K": 600}, "method": {"name": "the phonons' Boltzmann equation with three-phonon, four-phonon and isotope scattering, and wave-like tunnelling between branches, on forces from r²SCAN+rVV10", "program": "The DFT code, phono3py 4.13 and FourPhonon 1.3, with our own scripts for the force constants", "known_error": "In our test of r²SCAN near 300 K on 44 crystals that are bonded in three dimensions, it lay typically 13% above single crystals' measured values and 50% above polycrystals', and one in ten was off by a factor of 2."}, "notes": ["The crystal is taken as perfectly ordered, and any mixing of its elements on one kind of site, as in a solid solution, would usually lower the conductivity, and greatly if their masses differ widely.", "The conductivity is a mean over directions, for the perfect lattice as it is at 0 K, whether or not that survives to this temperature.", "The force constants were fitted to the forces in 150 randomly displaced supercells, with Born charges found by perturbation theory with r²SCAN.", "The strongest bonds set the cubic forces' share, which says little of a loosely held atom.", "The carriers' medians are weighted by the heat that each mode carries, and that of the free path needn't be the product of the other two. These medians follow whichever modes still carry the heat, so more scattering can raise them.", "Branches are counted from the lowest at each wavevector.", "The phonons' mesh has 3,249 wavevectors, and a listed mode's share of the heat is that of all its equivalent wavevectors together. The modes nearest Γ also stand for the longer waves that the mesh misses, so their shares, and those of the lowest frequencies, depend on the mesh. The four-phonon rates are sampled at random, so the lifetime and share of a mode that is scattered mostly that way can be far off.", "Tunnelling between branches is in the conductivity, and is left out of the shares of the heat and of the medians.", "The grains' walls are taken to scatter every phonon. The values by axis within one grain have the bulk crystal's tunnelling.", "Wavevectors q are in the reciprocal axes of the conventional cell.", "The values leave out spin–orbit coupling.", "The remaining notes are on the crystal's structure and ground state.", "Without spin–orbit coupling, a narrow gap in r²SCAN+rVV10 of a compound of Sb, Te, Hg or Tl can be too wide as well as too narrow.", "With spin–orbit coupling a gap in r²SCAN+rVV10 is usually too narrow, so it needn't be nearer the real one than the gap without."], "values": {"conductivity_W_per_m_K": 5.4, "conductivity_by_axis_W_per_m_K": {"a": 5.7, "b": 5.7, "c": 4.6}, "isotopically_pure_conductivity_W_per_m_K": 5.4, "conductivity_in_100_nm_grains_W_per_m_K": 2.9, "conductivity_by_axis_within_one_100_nm_grain_W_per_m_K": {"a": 3.2, "b": 3.2, "c": 2.5}, "frequency_below_which_heat_is_carried_in_100_nm_grains_cm-1": {"50%": 46, "90%": 99}, "percent_of_heat_by_the_lowest_three_branches_in_100_nm_grains": 65, "lattice_thermal_diffusivity_mm2_per_s": 3.7, "isochoric_heat_capacity_MJ_per_m3_K": 1.45, "heat_carriers": {"median_free_path_nm": 88, "median_speed_km_per_s": 2.1, "median_lifetime_ps": 44, "percent_of_heat_capacity_that_carries_half_the_heat": 1.0}, "frequency_below_which_heat_is_carried_cm-1": {"50%": 33, "90%": 81}, "percent_of_heat_by_frequency_cm-1": {"0 to 20": 21, "20 to 40": 41, "40 to 60": 18, "60 to 80": 9, "80 to 100": 5, "100 to 120": 2, "over 120": 3}, "percent_of_heat_by_branch": {"1": 29, "2": 29, "3": 20, "4": 5, "5": 14, "6": 2, "7 to 12": 1}, "modes_that_carry_the_most_heat": [{"branch": 3, "at": "q = (1/19, 0, 0)", "equivalent_wavevectors": 6, "frequency_cm-1": 20, "speed_km_per_s": 4.2, "lifetime_ps": 160, "percent_of_heat": 5.9}, {"branch": 2, "at": "q = (1/19, 0, 0)", "equivalent_wavevectors": 6, "frequency_cm-1": 10, "speed_km_per_s": 2.2, "lifetime_ps": 300, "percent_of_heat": 3.2}, {"branch": 3, "at": "q = (1/19, 0, 1/3)", "equivalent_wavevectors": 6, "frequency_cm-1": 27, "speed_km_per_s": 3.7, "lifetime_ps": 99, "percent_of_heat": 2.9}, {"branch": 3, "at": "q = (0, 1/19, 1/3)", "equivalent_wavevectors": 6, "frequency_cm-1": 28, "speed_km_per_s": 3.9, "lifetime_ps": 72, "percent_of_heat": 2.3}, {"branch": 3, "at": "q = (1/19, 1/19, 0)", "equivalent_wavevectors": 6, "frequency_cm-1": 33, "speed_km_per_s": 3.8, "lifetime_ps": 70, "percent_of_heat": 1.7}, {"branch": 1, "at": "q = (1/19, 1/19, 1/3)", "equivalent_wavevectors": 12, "frequency_cm-1": 20, "speed_km_per_s": 2.2, "lifetime_ps": 100, "percent_of_heat": 1.7}, {"branch": 2, "at": "q = (1/19, 0, 1/3)", "equivalent_wavevectors": 6, "frequency_cm-1": 16, "speed_km_per_s": 2.2, "lifetime_ps": 160, "percent_of_heat": 1.7}, {"branch": 1, "at": "q = (1/19, 0, 1/3)", "equivalent_wavevectors": 6, "frequency_cm-1": 16, "speed_km_per_s": 2.3, "lifetime_ps": 150, "percent_of_heat": 1.6}], "heat_capacity_weighted_anharmonic_linewidth_percent_of_frequency": 3.9, "cubic_forces_at_classical_thermal_displacements_percent_of_harmonic": 28, "four_phonon_percent_of_heat_carrying_phonons_scattering": 25, "tunnelling_percent_of_conductivity": 2}, "structure": {"cell": {"a": 4.303, "c": 21.095}, "sites": [["Zn", "3a", 0, 0, 0], ["In", "3a", 0, 0, 0.4875], ["As", "3a", 0, 0, 0.1149], ["Te", "3a", 0, 0, 0.6227]], "relaxed_in": "r²SCAN+rVV10", "starting_structure": "a calculated one, made by putting other elements into a structure from the Materials Project or the Crystallography Open Database and relaxing it with the learned potential PET-OMat"}, "ground_state": {"method": "r²SCAN+rVV10", "program": "dft", "energy_above_hull_meV_per_atom": 10, "magnetic_order": "none"}, "notes_on_the_results": {"notes": ["The conductivity would be 36% higher without four-phonon scattering, and 1% lower in the relaxation-time approximation.", "Our own correction for the longest sound waves, which phono3py's mesh samples poorly, gives 10% of the conductivity.", "Tunnelling isn't calculated again for the mean values without four-phonon scattering, with one isotope of each element and in grains, but is held at 0.09 W/(m K).", "By the fitted force constants, the lowest optical mode at Γ is 41 cm⁻¹, moving the atoms mostly perpendicular to c, with 33% of its kinetic energy on In, 31% on Te, 18% on Zn and 18% on As; and the lowest mode of the waves that double the cell, at q = (0, 0, 3/2), is 30 cm⁻¹, moving the atoms mostly perpendicular to c, with 32% of its kinetic energy on In, 29% on Te, 20% on As and 18% on Zn. Under 40 cm⁻¹ the fit can be off by tens of cm⁻¹, and can hide a weak instability.", "A separate calculation of its harmonic spectrum, by frozen waves, found no imaginary mode at its own wavevectors."]}, "run_times": {"this_property": ["Drawing of randomly displaced supercells: 1 s on 4 vCPUs (Intel Xeon).", "r²SCAN+rVV10 single point, 132 runs: from 8 s (16 atoms, 2×2×2 k-mesh) to 2.7 min (28 atoms, 16 k-points) on 4 vCPUs, summing to 66 min.", "r²SCAN+rVV10 single point, 22 runs: from 6 s (24 atoms, 12 k-points) to 30 s (32 atoms, 2×2×2 k-mesh) on 16 vCPUs, summing to 3.7 min.", "r²SCAN DFPT permittivity and Born charges with their ground state (4 atoms, 392 k-points, further k-points of its own for the field's response): 95 s on 4 vCPUs (AMD EPYC 9R45).", "phono3py and FourPhonon, phonon Boltzmann transport with three-phonon scattering and randomly sampled four-phonon processes, after a fit of force constants to given forces (4 atoms, 3,249 three-phonon q-points): 2.0 min on 16 vCPUs (AMD EPYC).", "Together these used 6.0 vCPU-hours."]}}